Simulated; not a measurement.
{"material": "amorphous Si₆₅Al₃₀B₅ oxynitride with 56% N", "family": "silicate glasses and oxynitrides", "design": {"base": "Si", "second": "B", "second_percent": 5, "third": "Al", "third_percent": 30, "fourth": null, "fourth_percent": 0, "nitrogen": 56}, "nominal_atomic_percent": {"Al": 12.37, "B": 2.06, "N": 32.91, "O": 25.86, "Si": 26.8}, "method": "One cell of this glass, which learned potentials quenched from the melt and DFT then relaxed. One cell's values scatter about the glass's. Springs kept the hot anions from pairing. So fast a quench leaves more disorder than a real glass has, and the composition may really crystallise or unmix. VASP then calculated the cells in r²SCAN+rVV10 at one k-point, without spin. A cell counts as relaxed if no force is over 0.15 eV/Å. A learned potential proposes how the ions follow a strain or a field, and directions in which it slides are pinned. That can leave one cell's modulus a fifth too high. The moduli are Voigt's averages, an upper bound. Neighbours are counted within 1.32 times the cation's usual distance to its three nearest anions, and their means are over the cations. The mean bond length averages each kind of bond's median. The formation energy is from the elements' crystals and molecules, whose runs had their own cutoff and k-meshes, with no correction. The electrons' responses are plain r²SCAN's. The spectrum is of independent electrons on a finer mesh, with the empty bands raised by HSE06's shift. Tauc's line is fitted where α is 30,000 to 200,000 per cm, and no gap is given where it ends well below the cells' lowest transitions. The index is at 633 nm, from ε∞ in a finite field, with that spectrum's dispersion.", "check_against_measurements": {"summary": "Against measurements on dense films and bulk glasses of oxides and oxynitrides, this method's mean error, and its root-mean-square error in a change, were: density 1% low and 5% (45 cases); Young's modulus 18% low and 21% (29 cases); index 1% high and 3% (34 cases); dielectric constant κ 3% low and 37% (76 cases); Tauc gap 13% low and 23% (31 cases, and 1 with no value). Over amorphous materials of all sorts, they were 1% high and 2% for 50 bond lengths, and 1% high and 13% for 53 coordination numbers. No formation energy or thermal conductivity was compared.", "properties": {"density": {"bar": "met", "least_change_taken_as_resolved": "12%"}, "Young's modulus": {"bar": "missed, with an error in a change of 21% (23% among films), against a bar of 11% and 64% for predicting no change", "least_change_taken_as_resolved": "26%"}, "refractive index": {"bar": "missed, with an error in a change of 4.1% among films, against a bar of 3.5% and 19% for predicting no change", "least_change_taken_as_resolved": "7%"}, "dielectric constant κ": {"bar": "missed, with an error in a change of 37% (45% among films), against a bar of 15% and 90% for predicting no change", "least_change_taken_as_resolved": "45%"}, "Tauc gap": {"bar": "missed, with an error in a change of 23%, against a bar of 9% and 39% for predicting no change", "least_change_taken_as_resolved": "26%"}, "mean bond length": {"bar": "missed, with an error in a change of 2.7% among films, against a bar of 2% and 22% for predicting no change", "least_change_taken_as_resolved": "4%"}, "mean coordination number": {"bar": "missed, with an error in a change of 13% (15% among films), against a bar of 10% and 69% for predicting no change", "least_change_taken_as_resolved": "17%"}}}, "atoms_in_the_cell": {"Al": 12, "B": 2, "N": 32, "O": 25, "Si": 26}, "density_g_per_cm3": 2.999, "youngs_modulus_gpa": 192.158, "mean_coordination": 4.075, "mean_bond_length_angstrom": 1.745, "formation_energy_ev_per_atom": -1.88, "static_dielectric_constant": 8.182, "refractive_index": 1.862, "tauc_gap_ev": 5.177, "bulk_modulus_gpa": 136.444, "shear_modulus_gpa": 75.935, "electronic_dielectric_constant": 3.391, "hse06_gap_between_levels_at_gamma_ev": 4.753, "failures": [], "structure_from_the_learned_potential": {"cubic_cell_side_angstrom": 10.223, "positions_angstrom": {"Al": [[2.447, 6.096, 6.401], [6.588, 8.301, 0.054], [7.628, 5.725, 9.07], [5.369, 2.025, 7.091], [3.782, 4.301, 5.313], [3.842, 9.053, 9.905], [7.106, 5.316, 1.404], [4.968, 2.25, 1.733], [9.074, 7.615, 7.701], [0.379, 2.136, 8.44], [4.434, 6.341, 1.179], [1.403, 6.68, 0.936]], "B": [[4.026, 2.173, 9.041], [8.932, 6.615, 0.992]], "N": [[3.065, 3.308, 8.646], [1.123, 4.226, 3.008], [1.692, 6.848, 4.858], [6.629, 9.059, 3.497], [9.226, 2.681, 1.569], [1.993, 4.237, 5.906], [6.697, 1.353, 2.277], [4.002, 2.603, 5.914], [8.932, 5.382, 1.761], [9.356, 0.971, 7.891], [1.529, 6.382, 7.962], [6.386, 3.833, 2.285], [4.081, 4.434, 3.617], [9.628, 4.972, 5.034], [1.781, 9.003, 2.866], [4.245, 5.714, 6.375], [5.058, 2.447, 10.023], [7.969, 8.859, 8.485], [1.595, 1.496, 7.136], [3.234, 3.565, 1.27], [6.55, 4.763, 5.151], [2.845, 9.049, 8.104], [4.96, 8.117, 1.094], [3.794, 1.206, 3.021], [2.849, 0.211, 5.498], [2.745, 6.313, 2.163], [7.593, 6.787, 0.329], [1.001, 4.877, 0.181], [6.721, 0.982, 7.619], [9.208, 0.01, 2.646], [5.86, 6.288, 2.603], [4.114, 1.096, 8.124]], "O": [[5.715, 3.835, 7.752], [9.748, 7.691, 3.621], [2.355, 7.725, 10.1], [4.967, 5.37, 10.032], [9.382, 7.409, 6.082], [0.313, 9.902, 4.996], [0.266, 3.821, 7.992], [8.189, 2.968, 6.459], [9.847, 0.236, 0.108], [8.01, 0.405, 5.413], [5.476, 8.943, 8.969], [6.837, 6.152, 7.592], [4.127, 7.995, 3.815], [5.517, 0.816, 5.148], [6.246, 8.861, 6.327], [8.26, 3.001, 3.961], [1.244, 1.189, 2.116], [10.035, 7.367, 0.786], [9.273, 6.023, 8.553], [1.119, 2.271, 10.013], [7.182, 4.239, 9.87], [7.421, 9.516, 0.857], [0.642, 2.267, 4.799], [3.196, 0.086, 0.697], [0.181, 8.631, 8.501]], "Si": [[1.714, 7.956, 8.584], [6.514, 9.531, 7.821], [7.491, 10.087, 2.329], [2.584, 2.963, 6.998], [6.626, 9.817, 5.05], [9.284, 9.885, 8.945], [3.992, 1.191, 4.693], [10.148, 6.697, 4.877], [2.565, 7.573, 3.527], [9.974, 1.096, 1.511], [10.115, 4.185, 1.693], [2.584, 0.266, 2.18], [5.809, 5.289, 6.694], [1.222, 0.903, 5.484], [2.2, 3.481, 10.181], [0.494, 5.228, 8.698], [5.439, 7.99, 2.808], [0.104, 9.229, 3.486], [0.759, 3.912, 4.681], [8.136, 1.349, 6.786], [5.598, 3.939, 9.483], [8.158, 4.021, 5.188], [7.675, 2.678, 2.484], [2.929, 0.255, 7.275], [5.728, 4.845, 3.536], [2.769, 4.542, 2.54]]}}, "structure_relaxed_by_dft": {"cubic_cell_side_angstrom": 10.213, "positions_angstrom": {"Al": [[2.445, 6.095, 6.387], [6.582, 8.297, 0.054], [7.608, 5.727, 9.063], [5.37, 2.006, 7.055], [3.774, 4.291, 5.317], [3.841, 9.037, 9.895], [7.095, 5.3, 1.397], [4.984, 2.246, 1.729], [9.064, 7.601, 7.695], [0.369, 2.126, 8.45], [4.427, 6.339, 1.157], [1.404, 6.683, 0.938]], "B": [[4.034, 2.153, 9.038], [8.919, 6.615, 1.005]], "N": [[3.072, 3.296, 8.644], [1.12, 4.218, 3.006], [1.686, 6.851, 4.85], [6.625, 9.041, 3.494], [9.211, 2.68, 1.555], [1.986, 4.236, 5.903], [6.693, 1.34, 2.29], [3.988, 2.595, 5.908], [8.917, 5.378, 1.766], [9.35, 0.959, 7.881], [1.525, 6.37, 7.951], [6.368, 3.817, 2.277], [4.07, 4.428, 3.623], [9.616, 4.974, 5.027], [1.779, 9.007, 2.866], [4.235, 5.707, 6.371], [5.068, 2.435, 10.013], [7.957, 8.842, 8.483], [1.588, 1.49, 7.136], [3.242, 3.591, 1.261], [6.542, 4.759, 5.139], [2.853, 9.029, 8.089], [4.953, 8.123, 1.095], [3.797, 1.218, 3.013], [2.843, 0.211, 5.49], [2.742, 6.314, 2.167], [7.579, 6.781, 0.337], [0.992, 4.879, 0.183], [6.72, 0.978, 7.62], [9.204, 0.016, 2.642], [5.843, 6.279, 2.591], [4.122, 1.085, 8.108]], "O": [[5.715, 3.823, 7.733], [9.731, 7.687, 3.611], [2.365, 7.711, 10.087], [4.965, 5.372, 9.995], [9.359, 7.407, 6.073], [0.303, 9.884, 5.003], [0.268, 3.809, 7.986], [8.181, 2.962, 6.444], [9.865, 0.23, 0.106], [7.999, 0.405, 5.404], [5.464, 8.926, 8.961], [6.828, 6.15, 7.581], [4.122, 7.993, 3.813], [5.509, 0.824, 5.148], [6.223, 8.85, 6.323], [8.261, 3.005, 3.945], [1.248, 1.205, 2.125], [10.029, 7.366, 0.801], [9.255, 6.013, 8.55], [1.124, 2.276, 10.013], [7.178, 4.236, 9.863], [7.426, 9.51, 0.848], [0.634, 2.262, 4.804], [3.188, 0.09, 0.686], [0.183, 8.612, 8.498]], "Si": [[1.72, 7.945, 8.571], [6.503, 9.52, 7.816], [7.491, 10.07, 2.328], [2.57, 2.957, 7.001], [6.617, 9.804, 5.042], [9.274, 9.869, 8.943], [3.98, 1.197, 4.687], [10.133, 6.697, 4.871], [2.559, 7.572, 3.522], [9.971, 1.102, 1.507], [10.101, 4.184, 1.696], [2.586, 0.278, 2.176], [5.799, 5.284, 6.682], [1.215, 0.897, 5.485], [2.205, 3.491, 10.169], [0.489, 5.223, 8.688], [5.432, 7.977, 2.804], [0.106, 9.226, 3.483], [0.757, 3.907, 4.68], [8.132, 1.344, 6.781], [5.596, 3.928, 9.468], [8.149, 4.021, 5.179], [7.669, 2.669, 2.475], [2.931, 0.251, 7.267], [5.712, 4.839, 3.529], [2.766, 4.545, 2.544]]}}, "run_times": ["melt and quench on the learned potential PET-MAD-S 1.6 (with VASP's single points, to correct its pressure), 6 runs (97 atoms): 6,031 to 6,900 s each on 4 vCPUs (AMD EPYC).", "r²SCAN+rVV10 relaxation in VASP, 6 runs (97 atoms): 183 to 327 s each on 16 vCPUs (AMD EPYC, Intel Xeon).", "r²SCAN response to a field in VASP, 4 runs (97 atoms): 406 to 1,030 s each on 16 vCPUs (AMD EPYC, Intel Xeon).", "r²SCAN+rVV10 force constants in VASP, 4 runs (97 atoms): 385 to 443 s each on 16 vCPUs (AMD EPYC, Intel Xeon).", "r²SCAN+rVV10 elastic constants in VASP, 6 runs (97 atoms): 520 to 771 s each on 16 vCPUs (AMD EPYC, Intel Xeon).", "HSE06 levels in VASP, 4 runs (97 atoms): 90 to 120 s each on 16 vCPUs (AMD EPYC, Intel Xeon).", "r²SCAN optical spectrum in VASP, 4 runs (97 atoms): 283 to 428 s each on 16 vCPUs (AMD EPYC, Intel Xeon)."]}